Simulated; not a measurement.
{"formula": "MgFe(CO3)2", "space_group": "P-1", "property": "infrared spectrum", "method": {"name": "r²SCAN+U (U = 2.5 eV on Fe), from the harmonic vibrations at Γ and the Born charges, with those charges from Berry phases, and with the electronic permittivity in HSE06", "program": "dft", "known_error": "In our tests of r²SCAN on 200 measured infrared and Raman lines of 41 crystals, half of the frequencies were within 1.6% and nine in ten within 7%, soft ones worst, but no intensity was compared with a measurement; none of those tests was on a magnet."}, "notes": ["In our tests HSE06's electronic permittivity was 5% below the measured one in MnO, and 7 to 25% below PBEsol+U's in four oxides.", "By symmetry, the optical modes are 12Ag, seen in Raman spectra alone; and 15Au, seen in infrared spectra alone.", "Only a few kinds of bond are examined in naming a mode's motion, so it may also stretch others.", "The lines are at their harmonic, transverse frequencies. Stability away from Γ wasn't calculated. Intensities are areas, averaged over directions and for a mole of the formula as it's written. A relative one has the largest as 100, and is null where symmetry forbids the line. Only the main shares of the kinetic energy are given.", "The remaining notes are on the crystal's structure and ground state.", "The crystal's structure is within 0.1 Å of space group R-3.", "In our tests on oxides, the gap in r²SCAN with a U missed measured ones by 0.5 eV on average, and was about as often too wide as too narrow.", "r²SCAN+U can choose the wrong magnetic order, or give one to a crystal that really has none.", "With a U, an order of the d orbitals can distort a crystal far more than it really does."], "caution": "Some of these results are doubtful; see the notes after them.", "values": {"infrared_active_lines": 15, "strongest_line_cm-1": 1431, "its_intensity_km_per_mol": 2855, "total_intensity_km_per_mol": 7612, "highest_polar_longitudinal_frequency_cm-1": 1598, "lines": [{"frequency_cm-1": 184, "symmetry": "Ag", "relative_intensity": null, "raman_active": true, "kinetic_energy": "O 83%, C 17%", "motion": "shifts CO₃ groups"}, {"frequency_cm-1": 192, "symmetry": "Au", "relative_intensity": 4, "raman_active": false, "kinetic_energy": "O 56%, Fe 37%"}, {"frequency_cm-1": 199, "symmetry": "Au", "relative_intensity": 4, "raman_active": false, "kinetic_energy": "O 50%, Fe 44%"}, {"frequency_cm-1": 205, "symmetry": "Au", "relative_intensity": 5, "raman_active": false, "kinetic_energy": "O 53%, Fe 41%"}, {"frequency_cm-1": 212, "symmetry": "Ag", "relative_intensity": null, "raman_active": true, "kinetic_energy": "O 83%, C 17%", "motion": "shifts CO₃ groups"}, {"frequency_cm-1": 250, "symmetry": "Au", "relative_intensity": 2, "raman_active": false, "kinetic_energy": "O 44%, Fe 30%, Mg 25%", "motion": "stretches Fe–O"}, {"frequency_cm-1": 260, "symmetry": "Au", "relative_intensity": 3, "raman_active": false, "kinetic_energy": "O 48%, Mg 26%, Fe 25%"}, {"frequency_cm-1": 295, "symmetry": "Ag", "relative_intensity": null, "raman_active": true, "kinetic_energy": "O 92%", "motion": "turns CO₃ groups"}, {"frequency_cm-1": 296, "symmetry": "Ag", "relative_intensity": null, "raman_active": true, "kinetic_energy": "O 98%", "motion": "turns CO₃ groups"}, {"frequency_cm-1": 315, "symmetry": "Au", "relative_intensity": 0, "raman_active": false, "kinetic_energy": "Mg 37%, Fe 32%, O 31%", "motion": "stretches Fe–O"}, {"frequency_cm-1": 324, "symmetry": "Ag", "relative_intensity": null, "raman_active": true, "kinetic_energy": "O 99%", "motion": "turns CO₃ groups"}, {"frequency_cm-1": 352, "symmetry": "Au", "relative_intensity": 15, "raman_active": false, "kinetic_energy": "Mg 59%, O 35%", "motion": "stretches Mg–O"}, {"frequency_cm-1": 360, "symmetry": "Au", "relative_intensity": 17, "raman_active": false, "kinetic_energy": "Mg 56%, O 37%", "motion": "stretches Mg–O"}, {"frequency_cm-1": 378, "symmetry": "Au", "relative_intensity": 10, "raman_active": false, "kinetic_energy": "Mg 51%, O 44%", "motion": "stretches Mg–O"}, {"frequency_cm-1": 384, "symmetry": "Ag", "relative_intensity": null, "raman_active": true, "kinetic_energy": "O 85%, C 15%", "motion": "stretches Fe–O and Mg–O"}, {"frequency_cm-1": 715, "symmetry": "Ag", "relative_intensity": null, "raman_active": true, "kinetic_energy": "O 93%", "motion": "bends CO₃ groups"}, {"frequency_cm-1": 729, "symmetry": "Ag", "relative_intensity": null, "raman_active": true, "kinetic_energy": "O 93%", "motion": "bends CO₃ groups"}, {"frequency_cm-1": 737, "symmetry": "Au", "relative_intensity": 1, "raman_active": false, "kinetic_energy": "O 92%", "motion": "bends CO₃ groups"}, {"frequency_cm-1": 740, "symmetry": "Au", "relative_intensity": 1, "raman_active": false, "kinetic_energy": "O 92%", "motion": "bends CO₃ groups"}, {"frequency_cm-1": 856, "symmetry": "Au", "relative_intensity": 6, "raman_active": false, "kinetic_energy": "C 78%, O 22%", "motion": "bends CO₃ groups"}, {"frequency_cm-1": 863, "symmetry": "Ag", "relative_intensity": null, "raman_active": true, "kinetic_energy": "C 75%, O 25%", "motion": "bends CO₃ groups"}, {"frequency_cm-1": 1099, "symmetry": "Ag", "relative_intensity": null, "raman_active": true, "kinetic_energy": "O 100%", "motion": "stretches C–O symmetrically"}, {"frequency_cm-1": 1100, "symmetry": "Au", "relative_intensity": 0, "raman_active": false, "kinetic_energy": "O 100%", "motion": "stretches C–O symmetrically"}, {"frequency_cm-1": 1397, "symmetry": "Ag", "relative_intensity": null, "raman_active": true, "kinetic_energy": "C 76%, O 24%", "motion": "stretches C–O antisymmetrically"}, {"frequency_cm-1": 1416, "symmetry": "Au", "relative_intensity": 99, "raman_active": false, "kinetic_energy": "C 74%, O 26%", "motion": "stretches C–O antisymmetrically"}, {"frequency_cm-1": 1431, "symmetry": "Au", "relative_intensity": 100, "raman_active": false, "kinetic_energy": "C 73%, O 26%", "motion": "stretches C–O antisymmetrically"}, {"frequency_cm-1": 1445, "symmetry": "Ag", "relative_intensity": null, "raman_active": true, "kinetic_energy": "C 75%, O 25%", "motion": "stretches C–O antisymmetrically"}]}, "structure": {"cell": {"a": 4.648, "b": 4.678, "c": 5.712, "alpha": 90.54, "beta": 113.68, "gamma": 119.73}, "sites": [["Mg", "1a", 0, 0, 0], ["Fe", "1g", 0, 0.5, 0.5], ["C", "2i", 0.496, 0.7484, 0.2454], ["O", "2i", 0.2249, 0.2449, 0.7552], ["O", "2i", 0.2246, 0.4709, 0.2464], ["O", "2i", 0.4863, 0.0179, 0.2447]], "relaxed_in": "r²SCAN+U (U = 2.5 eV on Fe)", "starting_structure": "a calculated one from the Materials Project"}, "ground_state": {"method": "r²SCAN+U", "program": "dft", "energy_above_hull_meV_per_atom": 0, "magnetic_order": "antiferromagnetic", "kind_of_order_is_decided_in_this_method": false}, "notes_on_the_results": {"notes": ["The second strongest line, at 1416 cm⁻¹, is 99% as strong as the strongest, so a small error could make them change places.", "The Born charges, as means over directions and each element's atoms, are 2.28 for Mg, 2.37 for Fe, 2.31 for C and −1.55 for O. A line's dipole needn't follow from the mean Born charges, since their principal values run from 0.46 to 3.27 for C and from −2.57 to −0.78 for O.", "The remaining notes are on the crystal's structure and ground state.", "The crystal's relaxation began in space group R-3 with 10 atoms in the primitive cell, and didn't keep that symmetry.", "The magnetic order is undecided, since the lowest states are too close to rank with confidence.", "The gap depends on the order: in r²SCAN+U and on the same k-points, another state, with a net moment of 4.0 μB per formula unit, has a gap that is 0.20 eV narrower."]}, "run_times": {"this_property": ["r²SCAN+U finite-difference Γ-point phonons with their ground state (20 atoms, 60 k-points, spin-polarised): 6.8 min on 16 vCPUs (AMD EPYC).", "r²SCAN+U single point with Berry-phase polarisation, 31 runs (20 atoms, 60 k-points, spin-polarised): 10 to 31 s each on 16 vCPUs (AMD EPYC), summing to 12 min.", "HSE06 single point, with its SCF unconverged (20 atoms, 18 k-points, spin-polarised): 39 s on 16 vCPUs (AMD EPYC).", "HSE06 single point (20 atoms, 18 k-points, spin-polarised): 6.4 min on 16 vCPUs (AMD EPYC).", "HSE06 DFPT permittivity and Born charges with their ground state (20 atoms, 18 k-points, further k-points of its own for the field's response, spin-polarised): 3.3 min on 16 vCPUs (AMD EPYC).", "Together these used 7.7 vCPU-hours."]}}